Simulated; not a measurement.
{"material": "P6₃/mmc V₂AlC(0001) on P6₃/mmc Ru(10-11)", "family": "joints between two conductors", "design": {"substrate": "Ru", "film": "V2AlC", "fit": 1}, "method": "One abrupt interface between two stoichiometric slabs in vacuum, at 0 K, with the film strained to the substrate. Indices are on the axes of each space group's standard setting. Each crystal was relaxed beforehand in r²SCAN+rVV10 in VASP. The learned potential PET-MAD ranked its faces and endings, and with D3 chose the arrangement, and but for magnetic metals and some other magnets set the film's thinning and inner displacements and each slab's far face, which DFT holds as they are. r²SCAN+rVV10 in our DFT code (PAW, 480 eV, dipole correction) relaxed up to 6 Å on each side of the interface, and the same atoms of each slab alone, for up to three pairs of endings. The values are those of the pair with the highest work of separation less the cost of its two cuts, which is the potential's less what the bare slabs gain in DFT.", "check_against_measurements": {"summary": "The works were compared with published values for 30 pairs. The 6 pairs of solid elements, whose values rest on estimated surface energies, were 0.27 J/m² off (root mean square), but the 24 of a metal on a carbide, nitride or boride, mostly measured as liquid drops and then raised by 28% (the median by which the solid metals' calculated surface energies exceed their liquids' measured surface tensions), were 1.3 J/m² too high on average, and their differences hardly beat predicting none (1.15 against 1.26 J/m²). The work functions of 41 faces, nearly all of elements, were 0.31 eV off, and 0.11 eV too low on average. Works between other compounds, and the distance, are unchecked. About a fifth of the library was added after this comparison: most of its magnets, ordered alloys and semimetals, every crystal of over 24 atoms, and those with Pr, Nd or a noble gas.", "properties": {"work of separation": {"bar": "missed, with an error in a change of 1.18 J/m², against a bar of 0.45 and 1.44 for predicting no change", "least_change_taken_as_resolved": "1.45 J/m²"}, "contact potential": {"bar": "missed, with an error in a change of 0.41 eV, against a bar of 0.30 and 0.82 for predicting no change", "least_change_taken_as_resolved": "0.45 eV"}}}, "warnings": ["Nothing tests whether the two crystals would react, or whether this interface could be grown. Other faces, endings or oxygen contents can give very different values."], "substrate": {"formula": "Ru", "space_group": "P6_3/mmc", "lattice_lengths_A": [2.699, 2.699, 4.267], "face": "(10-11)", "cells_in_the_ending": 1, "outer_planes_before_relaxing": "Ru, Ru at 0.3 Å, Ru at 2.1 Å, Ru at 2.4 Å", "bare_work_function_eV": 5.04}, "film": {"formula": "V2AlC", "space_group": "P6_3/mmc", "lattice_lengths_A": [2.88, 2.88, 13.097], "face": "(0001)", "cells_in_the_ending": 1, "outer_planes_before_relaxing": "V, C at 1.1 Å, V at 2.3 Å", "note": "The lattice lengths are the unstrained crystal's, and the bare levels the strained film's.", "bare_work_function_eV": 4.82}, "fit": "7 cells of V₂AlC(0001) on 4 of Ru(10-11), with [1-100] along [2-1-1-3], in 52.5 Å² and 104 atoms; the film is strained by +4.3% and +0.2% in the plane and −1.4% along its normal", "values": {"work_of_separation_J_per_m2": 6.3, "shortest_distance_across_A": 2.34, "contact_potential_eV": -0.22}, "standard_errors": {}, "definitions": {"work_of_separation_J_per_m2": "The energy to part the interface into two relaxed slabs, with the film still strained.", "shortest_distance_across_A": "The shortest distance between an atom of the substrate and one of the film.", "contact_potential_eV": "The film's work function less the substrate's, on the bare faces that join."}, "search": ["the learned potential PET-MAD, with D3's dispersion, relaxed 32 placings of 2 pairs of endings, and has a work of separation of 6.72 J/m² for this one", "Ru ends, before relaxing and in one cell of its face, in Ru, Ru at 0.3 Å, Ru at 2.1 Å, Ru at 2.4 Å", "V₂AlC ends, before relaxing and in one cell of its face, in V, C at 1.1 Å, V at 2.3 Å"], "other_endings": [], "bonding": "shortest distance across 2.34 Å (V–Ru, the film's atom first); contacts within 1.17 times their covalent radii and 0.7 Å of both atoms' shortest: V–Ru 38.1 per nm² at 2.34–3.06 Å", "structure": {"cell_A": [[1.35, 4.865, 0.0], [-9.447, 4.865, 0.0], [0.0, 0.0, 38.4]], "symbols": "Ru Ru Ru Ru Ru Ru Ru Ru Ru Ru Ru Ru Ru Ru Ru Ru Ru Ru Ru Ru Ru Ru Ru Ru Ru Ru Ru Ru Ru Ru Ru Ru Ru Ru Ru Ru Ru Ru Ru Ru Ru Ru Ru Ru Ru Ru Ru Ru Al V C V Al V C V Al V C V Al V C V Al V C V Al V C V Al V C V Al V C V Al V C V Al V C V Al V C V Al V C V Al V C V Al V C V", "substrate_atoms": 48, "positions_from_the_learned_potential_A": [[-8.1, 4.69, 7.57], [-5.4, 7.34, 7.86], [-6.75, 5.78, 9.53], [-6.75, 8.41, 9.83], [-5.4, 6.92, 11.58], [-6.75, 4.68, 11.92], [-6.75, 8.05, 13.62], [-5.39, 5.8, 13.95], [-6.74, 4.31, 15.63], [-6.76, 6.92, 16.0], [-5.39, 5.41, 17.72], [-5.4, 8.02, 17.97], [-5.4, 4.69, 7.57], [-4.05, 2.47, 7.86], [-4.05, 5.78, 9.53], [-5.4, 3.54, 9.83], [-2.7, 6.92, 11.58], [-4.05, 4.68, 11.92], [-5.4, 3.18, 13.62], [-2.7, 5.79, 13.95], [-4.06, 4.3, 15.66], [-4.06, 6.91, 15.99], [-2.73, 5.37, 17.75], [-4.08, 3.1, 18.0], [-0.0, 4.69, 7.57], [-8.1, 7.34, 7.86], [-0.0, 0.92, 9.53], [-0.0, 3.54, 9.83], [-8.1, 6.92, 11.58], [-8.1, 9.54, 11.92], [-0.0, 3.18, 13.62], [-8.1, 5.8, 13.95], [-8.08, 9.19, 15.64], [-0.01, 2.05, 16.03], [-8.07, 5.41, 17.73], [-8.12, 8.08, 18.0], [-2.7, 4.69, 7.57], [-1.35, 2.47, 7.86], [-1.35, 5.78, 9.53], [-2.7, 3.54, 9.83], [-1.35, 2.06, 11.58], [-1.35, 4.68, 11.92], [-2.7, 3.17, 13.62], [-1.35, 0.93, 13.95], [-1.35, 4.31, 15.67], [-2.72, 2.03, 16.01], [-0.03, 5.4, 17.77], [-1.42, 3.16, 18.0], [-0.78, 1.65, 30.83], [-1.09, 6.05, 28.64], [0.13, 4.9, 27.55], [-0.77, 1.65, 26.44], [-1.07, 6.06, 24.31], [-0.77, 1.66, 22.17], [0.12, 4.93, 21.1], [-1.1, 6.11, 19.92], [-1.55, 4.43, 30.83], [-3.21, 3.97, 28.64], [-1.99, 2.81, 27.55], [-1.54, 4.43, 26.44], [-3.19, 3.97, 24.31], [-1.53, 4.46, 22.17], [-1.97, 2.83, 21.11], [-3.17, 4.0, 20.02], [-4.44, 5.13, 30.83], [-6.11, 4.66, 28.64], [-4.88, 3.51, 27.55], [-4.43, 5.13, 26.44], [-6.09, 4.67, 24.31], [-4.43, 5.13, 22.16], [-4.88, 3.5, 21.09], [-6.12, 4.62, 19.98], [-3.67, 2.35, 30.83], [-3.99, 6.75, 28.64], [-2.76, 5.59, 27.55], [-3.66, 2.35, 26.44], [-3.96, 6.75, 24.31], [-3.66, 2.36, 22.16], [-2.76, 5.63, 21.1], [-4.01, 6.74, 19.92], [-7.33, 5.82, 30.83], [-9.0, 5.36, 28.64], [-7.77, 4.2, 27.55], [-7.32, 5.82, 26.44], [-8.98, 5.36, 24.31], [-7.33, 5.81, 22.17], [-7.8, 4.18, 21.09], [-9.01, 5.34, 19.97], [-5.21, 7.91, 30.83], [-6.88, 7.44, 28.64], [-5.65, 6.29, 27.55], [-5.2, 7.91, 26.44], [-6.86, 7.45, 24.31], [-5.2, 7.89, 22.17], [-5.66, 6.26, 21.1], [-6.85, 7.41, 19.96], [-8.11, 8.6, 30.83], [-0.32, 3.27, 28.64], [-8.55, 6.98, 27.55], [-8.09, 8.6, 26.44], [-0.3, 3.28, 24.31], [-8.09, 8.59, 22.18], [-8.54, 6.96, 21.1], [-0.25, 3.32, 20.04]], "relaxed_positions_A": [[-8.1, 4.69, 7.57], [-5.4, 7.34, 7.86], [-6.75, 5.78, 9.53], [-6.75, 8.41, 9.83], [-5.4, 6.92, 11.58], [-6.75, 4.68, 11.92], [-6.75, 8.05, 13.63], [-5.39, 5.81, 13.95], [-6.74, 4.32, 15.65], [-6.74, 6.92, 16.03], [-5.38, 5.44, 17.74], [-5.37, 8.04, 17.99], [-5.4, 4.69, 7.57], [-4.05, 2.47, 7.86], [-4.05, 5.78, 9.53], [-5.4, 3.54, 9.83], [-2.7, 6.92, 11.58], [-4.05, 4.68, 11.92], [-5.4, 3.19, 13.62], [-2.69, 5.79, 13.96], [-4.05, 4.31, 15.67], [-4.05, 6.91, 16.0], [-2.71, 5.39, 17.75], [-4.03, 3.12, 17.99], [-0.0, 4.69, 7.57], [-8.1, 7.34, 7.86], [-0.0, 0.92, 9.53], [-0.0, 3.54, 9.83], [-8.1, 6.92, 11.58], [-8.1, 9.54, 11.92], [0.0, 3.18, 13.63], [-8.09, 5.81, 13.96], [-8.07, 9.19, 15.65], [0.01, 2.05, 16.05], [-8.05, 5.44, 17.76], [-8.11, 8.1, 18.01], [-2.7, 4.69, 7.57], [-1.35, 2.47, 7.86], [-1.35, 5.78, 9.53], [-2.7, 3.54, 9.83], [-1.35, 2.06, 11.58], [-1.35, 4.68, 11.92], [-2.69, 3.18, 13.62], [-1.34, 0.93, 13.95], [-1.33, 4.32, 15.67], [-2.71, 2.04, 16.0], [-0.02, 5.42, 17.76], [-1.39, 3.18, 18.0], [-0.78, 1.66, 30.86], [-1.09, 6.06, 28.68], [0.13, 4.9, 27.58], [-0.77, 1.66, 26.48], [-1.07, 6.06, 24.34], [-0.79, 1.66, 22.22], [0.11, 4.93, 21.12], [-1.11, 6.12, 19.93], [-1.55, 4.44, 30.86], [-3.21, 3.97, 28.68], [-1.99, 2.82, 27.58], [-1.54, 4.44, 26.48], [-3.19, 3.98, 24.34], [-1.54, 4.46, 22.21], [-1.99, 2.83, 21.12], [-3.2, 4.0, 20.03], [-4.44, 5.13, 30.86], [-6.1, 4.67, 28.68], [-4.88, 3.51, 27.58], [-4.43, 5.13, 26.48], [-6.08, 4.67, 24.34], [-4.44, 5.13, 22.21], [-4.89, 3.5, 21.12], [-6.12, 4.61, 19.99], [-3.67, 2.35, 30.86], [-3.98, 6.75, 28.68], [-2.76, 5.6, 27.58], [-3.66, 2.35, 26.48], [-3.96, 6.76, 24.34], [-3.67, 2.36, 22.21], [-2.76, 5.63, 21.11], [-4.01, 6.75, 19.94], [-7.33, 5.83, 30.86], [-9.0, 5.36, 28.68], [-7.77, 4.21, 27.58], [-7.32, 5.83, 26.48], [-8.98, 5.37, 24.34], [-7.34, 5.8, 22.21], [-7.8, 4.18, 21.1], [-9.02, 5.33, 19.98], [-5.21, 7.91, 30.86], [-6.88, 7.45, 28.68], [-5.65, 6.29, 27.58], [-5.2, 7.91, 26.48], [-6.86, 7.45, 24.34], [-5.21, 7.9, 22.21], [-5.66, 6.26, 21.11], [-6.87, 7.39, 19.98], [-8.1, 8.61, 30.86], [-0.32, 3.28, 28.68], [-8.54, 6.99, 27.58], [-8.09, 8.61, 26.48], [-0.3, 3.28, 24.34], [-8.1, 8.6, 22.22], [-8.56, 6.95, 21.13], [-0.27, 3.31, 20.04]], "largest_force_eV_per_A": 0.017}, "run_times": ["structure search with the learned potential PET-MAD and D3 (104 atoms): 109 s on 16 vCPUs (Intel Xeon).", "r²SCAN+rVV10 relaxation of a slab in our DFT code, 3 runs (48 to 104 atoms): 42 to 184 s each on 16 vCPUs (AMD EPYC).", "r²SCAN+rVV10 single point of a slab in our DFT code, 3 runs (48 to 104 atoms): 58 to 541 s each on 16 vCPUs (AMD EPYC, Intel Xeon)."]}